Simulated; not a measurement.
{"formula": "CuMnCrSe4", "space_group": "Imma", "property": "band gap", "method": {"name": "HSE06, without phonons or spin–orbit coupling", "program": "dft", "known_error": "In our tests HSE06 left no gap in two magnets that are measured to have one of about 1 eV or more."}, "notes": ["The calculation keeps the crystal's symmetry, so it could miss a gap that needs orbitals or charges to order, or atoms to pair.", "The remaining notes are on the crystal's structure and ground state.", "Without a U, r²SCAN can turn an insulating sulfide or selenide with moments into a metal, as r²SCAN did GaV₄S₈ in our tests, though most such metals had no gap in HSE06 either.", "r²SCAN can give a metal moments that are too large, or that the real one lacks, and can choose the wrong order."], "values": {"band_gap_eV": 0.0}, "structure": {"cell": {"a": 7.415, "b": 7.343, "c": 10.34}, "sites": [["Cu", "4e", 0, 0.25, 0.6215], ["Mn", "4c", 0.25, 0.25, 0.25], ["Cr", "4a", 0, 0, 0], ["Se", "8h", 0, 0.0137, 0.2442], ["Se", "8i", 0.2331, 0.25, 0.0073]], "relaxed_in": "r²SCAN", "starting_structure": "a guess, made by putting other elements into another crystal's structure, and relaxing or resizing it with learned potentials"}, "ground_state": {"method": "r²SCAN", "program": "dft", "energy_above_hull_meV_per_atom": 0, "band_gap_eV": 0.0, "magnetic_order": "ferromagnetic"}, "notes_on_the_results": {"notes": ["It isn't counted as a half-metal in HSE06: the minority spin has a gap of 1.42 eV, but the Fermi level lies at or beyond its lower edge."]}, "run_times": {"this_property": ["HSE06 single point with band energies (14 atoms, 4×4×4 k-mesh, bands at 5 k-points, spin-polarised): 1.8 min on 16 vCPUs (AMD EPYC).", "HSE06 single point with band energies (14 atoms, 4×4×4 k-mesh, bands at 5 k-points, spin-polarised): 86 s on 32 vCPUs (Intel Xeon).", "PBEsol+U single point, 6 runs (14 atoms, 2×2×2 k-mesh, spin-polarised): 8 to 13 s each on 4 vCPUs, summing to 65 s.", "PBEsol+U search for the lowest filling of the orbitals (14 atoms, 2×2×2 k-mesh, spin-polarised, light settings): 17 s on 4 vCPUs (Intel Xeon).", "Together these used 80 vCPU-minutes."]}}